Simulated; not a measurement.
{"material": "amorphous Sb₅₂Ge₁₄S₂₅Te₉", "family": "selector and phase-change alloys", "design": {"base": "Sb", "second": "S", "second_percent": 25, "third": "Ge", "third_percent": 14, "fourth": "Te", "fourth_percent": 9}, "nominal_atomic_percent": {"Ge": 14.0, "S": 25.0, "Sb": 52.0, "Te": 9.0}, "method": "One cell of this glass, which learned potentials quenched from the melt and DFT then relaxed. One cell's values scatter about the glass's. The melts were cooled under a load, which was chosen to bring six trial glasses near their measured densities. So fast a quench leaves more disorder than a real glass has, and the composition may really crystallise or unmix. VASP then calculated the cells in r²SCAN+rVV10 at one k-point, without spin. A cell counts as relaxed if no force is over 0.15 eV/Å. A learned potential proposes how the ions follow a strain or a field, and directions in which it slides are pinned. That can leave one cell's modulus a fifth too high. The moduli are Voigt's averages, an upper bound. Neighbours are counted within 0.4 Å of the sum of their covalent radii but not across four-membered rings, and their means are over the atoms. The mean bond length averages each kind of bond's median. The formation energy is from the elements' crystals and molecules, whose runs had their own cutoff and k-meshes, with no correction. The electrons' responses are plain r²SCAN's. The spectrum is of independent electrons on a finer mesh, with the empty bands raised by HSE06's shift. Tauc's line is fitted where α is 100,000 to 400,000 per cm. The index is at 1550 nm, from that spectrum alone. The index leaves out the defects' absorption, below the Tauc gap or under 0.25 eV in r²SCAN. A nearly gapless cell's index can be a fifth from the others'.", "check_against_measurements": {"summary": "Against measurements on chalcogenide films and glasses, this method's mean error, and its root-mean-square error in a change, were: density 3% low and 4% (32 cases, and 1 with no value); Young's modulus 14% low and 20% (32 cases); index 7% high and 11% (18 cases); dielectric constant κ 4% high and 24% (8 cases, and 2 with no value); Tauc gap 22% low and 29% (27 cases). Over amorphous materials of all sorts, they were 1% high and 2% for 50 bond lengths, and 1% high and 13% for 53 coordination numbers. Between like materials the Tauc gap did no better than predicting no change. There were too few cases to judge dielectric constant κ. No formation energy or thermal conductivity was compared.", "properties": {"density": {"bar": "met", "least_change_taken_as_resolved": "10%"}, "Young's modulus": {"bar": "missed, with an error in a change of 20%, against a bar of 13% and 44% for predicting no change", "least_change_taken_as_resolved": "22%"}, "refractive index": {"bar": "missed, with an error in a change of 11%, against a bar of 3.5% and 22% for predicting no change", "least_change_taken_as_resolved": "13%"}, "mean bond length": {"bar": "missed, with an error in a change of 2.7% among films, against a bar of 2% and 22% for predicting no change", "least_change_taken_as_resolved": "4%"}, "mean coordination number": {"bar": "missed, with an error in a change of 13% (15% among films), against a bar of 10% and 69% for predicting no change", "least_change_taken_as_resolved": "17%"}}, "failed": {"Tauc gap, between like materials": "an error in a change of 29%, against a bar of 9% and 24% for predicting no change"}}, "atoms_in_the_cell": {"Ge": 14, "S": 25, "Sb": 52, "Te": 9}, "density_g_per_cm3": 5.148, "youngs_modulus_gpa": 28.296, "mean_coordination": 2.9, "mean_bond_length_angstrom": 2.672, "formation_energy_ev_per_atom": -0.024, "refractive_index": 4.565, "tauc_gap_ev": 0.297, "bulk_modulus_gpa": 19.727, "shear_modulus_gpa": 11.22, "hse06_gap_between_levels_at_gamma_ev": 0.634, "failures": ["It gave no response to a field. Its ε∞ was very uneven or far too large, as a level in the gap can make it, and is left out."], "structure_from_the_learned_potential": {"cubic_cell_side_angstrom": 14.304, "positions_angstrom": {"Ge": [[3.293, 11.638, 3.972], [12.268, 0.876, 6.721], [1.413, 5.155, 11.8], [10.0, 0.084, 0.221], [7.05, 7.255, 2.427], [8.512, 6.647, 7.753], [12.533, 2.547, 12.736], [13.761, 6.838, 2.222], [1.41, 3.927, 9.544], [4.793, 5.655, 7.8], [11.922, 1.513, 3.018], [12.863, 6.048, 13.337], [13.161, 4.8, 4.407], [2.995, 10.79, 7.686]], "S": [[11.876, 5.799, 2.779], [13.82, 2.618, 3.75], [8.982, 5.286, 9.473], [4.576, 5.46, 10.186], [9.68, 8.49, 8.351], [13.692, 3.02, 8.94], [10.294, 3.045, 2.939], [8.937, 8.223, 11.864], [5.178, 2.521, 3.453], [11.445, 4.346, 13.608], [13.671, 6.209, 11.289], [4.523, 13.523, 4.425], [0.471, 3.06, 12.666], [6.406, 7.334, 7.568], [12.824, 8.08, 5.71], [7.805, 5.207, 1.89], [3.87, 10.182, 5.681], [11.654, 7.764, 14.032], [8.166, 8.416, 0.812], [11.173, 2.847, 6.673], [0.355, 5.971, 0.356], [3.22, 8.789, 8.784], [6.503, 5.882, 12.948], [0.749, 5.969, 3.835], [13.996, 9.035, 2.204]], "Sb": [[3.503, 12.28, 12.261], [4.875, 2.387, 13.384], [2.255, 0.422, 1.231], [11.514, 10.175, 5.749], [8.028, 8.225, 4.756], [2.345, 0.532, 12.648], [5.705, 13.893, 6.664], [5.426, 3.094, 10.636], [13.278, 9.66, 14.151], [6.846, 4.144, 4.365], [3.097, 1.802, 9.459], [6.212, 10.854, 1.763], [11.04, 13.888, 4.734], [0.996, 7.937, 8.175], [4.429, 7.562, 2.061], [12.705, 0.81, 0.518], [14.213, 13.106, 12.521], [0.859, 8.909, 5.503], [6.691, 7.168, 10.889], [8.444, 11.898, 10.278], [10.198, 9.35, 3.3], [0.358, 11.241, 7.389], [11.223, 2.301, 10.398], [1.456, 8.836, 12.958], [8.727, 6.355, 13.919], [11.998, 14.075, 9.206], [7.827, 0.753, 1.694], [2.832, 10.782, 0.342], [0.644, 1.01, 6.611], [5.317, 13.597, 1.588], [12.861, 11.874, 3.775], [0.516, 12.392, 0.956], [6.276, 10.406, 9.05], [9.537, 12.408, 7.574], [0.937, 12.809, 5.106], [8.673, 11.766, 2.999], [9.087, 1.113, 12.168], [3.181, 3.948, 3.195], [0.628, 13.915, 9.14], [4.031, 2.078, 6.723], [8.632, 1.834, 4.283], [12.793, 4.72, 7.208], [8.492, 0.8, 7.696], [0.548, 2.808, 1.125], [4.448, 12.637, 9.028], [10.491, 7.178, 10.271], [5.949, 13.536, 13.059], [11.266, 12.503, 11.731], [7.649, 2.887, 14.017], [0.875, 10.843, 10.955], [7.309, 10.925, 13.298], [7.154, 0.177, 10.207]], "Te": [[3.924, 5.026, 0.679], [10.135, 11.789, 0.33], [6.449, 3.493, 7.292], [1.553, 5.263, 7.236], [9.445, 5.82, 5.496], [5.193, 9.457, 11.83], [12.344, 10.097, 10.816], [7.318, 11.255, 6.196], [4.192, 6.321, 4.571]]}}, "structure_relaxed_by_dft": {"cubic_cell_side_angstrom": 14.422, "positions_angstrom": {"Ge": [[3.478, 11.753, 3.833], [12.734, 0.835, 6.712], [1.567, 5.035, 12.012], [10.062, 0.314, 0.17], [7.096, 7.352, 2.576], [8.73, 6.682, 7.978], [12.639, 2.524, 12.746], [13.706, 6.922, 2.105], [1.706, 3.886, 9.725], [4.868, 5.836, 7.923], [12.0, 1.674, 3.123], [13.037, 6.041, 13.324], [12.852, 5.008, 4.544], [3.025, 10.653, 7.462]], "S": [[11.849, 5.852, 2.546], [13.894, 2.774, 3.762], [9.232, 5.312, 9.652], [4.518, 5.635, 10.373], [9.875, 8.536, 8.561], [14.417, 2.397, 9.421], [10.3, 3.109, 3.558], [8.954, 8.223, 12.081], [5.078, 2.672, 3.615], [11.482, 4.445, 13.265], [14.036, 6.21, 11.345], [4.235, 13.817, 4.545], [0.464, 3.022, 12.868], [6.619, 7.41, 7.861], [12.743, 8.061, 5.781], [7.71, 5.28, 1.971], [3.95, 10.166, 5.467], [11.764, 7.755, 13.92], [8.283, 8.455, 0.972], [11.943, 2.946, 6.764], [0.334, 6.003, 0.344], [3.237, 8.641, 8.53], [6.33, 6.17, 13.248], [0.583, 6.215, 3.865], [13.94, 9.107, 2.056]], "Sb": [[3.449, 12.292, 12.333], [4.669, 2.756, 13.58], [2.205, 0.369, 1.294], [11.582, 10.265, 5.799], [8.136, 8.269, 4.907], [2.676, 0.619, 12.867], [5.552, 14.16, 6.613], [5.56, 3.411, 10.888], [13.296, 9.71, 14.017], [6.844, 4.182, 4.522], [3.452, 1.866, 9.728], [6.31, 11.109, 1.773], [11.246, 14.104, 4.787], [0.974, 7.709, 7.998], [4.443, 7.908, 2.47], [12.709, 0.956, 0.599], [14.272, 13.29, 12.483], [0.685, 8.425, 5.2], [6.779, 7.131, 11.018], [8.366, 12.203, 10.033], [10.255, 9.39, 3.347], [0.385, 11.244, 7.277], [11.141, 1.851, 10.45], [1.43, 8.964, 12.929], [8.631, 6.362, 14.139], [12.283, 13.99, 9.047], [7.969, 0.921, 1.734], [2.722, 10.855, 0.33], [0.966, 0.733, 6.331], [5.533, 13.864, 1.289], [12.758, 11.926, 3.694], [0.411, 12.546, 0.808], [6.296, 10.568, 8.93], [9.722, 12.701, 7.458], [0.897, 12.656, 4.846], [8.714, 11.867, 3.22], [8.536, 0.776, 12.354], [3.131, 4.209, 3.523], [0.851, 13.641, 8.844], [4.024, 2.212, 6.929], [8.488, 1.713, 4.567], [12.545, 3.906, 8.949], [9.204, 1.156, 7.862], [0.531, 2.841, 1.214], [4.274, 12.629, 8.807], [10.676, 7.348, 10.575], [6.274, 13.481, 12.957], [11.358, 12.553, 11.859], [7.52, 2.883, 14.074], [1.032, 11.098, 11.018], [7.631, 10.992, 13.514], [7.127, 0.321, 9.554]], "Te": [[3.787, 5.526, 1.112], [10.291, 12.075, 0.186], [6.478, 3.61, 7.452], [1.444, 5.017, 7.329], [9.507, 5.885, 5.643], [5.394, 9.633, 11.496], [12.276, 10.116, 10.935], [7.489, 11.66, 5.825], [4.09, 6.557, 4.93]]}}, "run_times": ["melt and quench on a learned NEP in LAMMPS, and an anneal on PET-MAD-S 1.6, 6 runs (100 atoms): 1,363 to 1,459 s each on 4 vCPUs (AMD EPYC).", "r²SCAN+rVV10 relaxation in VASP, 6 runs (100 atoms): 721 to 1,658 s each on 16 vCPUs (AMD EPYC, Intel Xeon).", "r²SCAN response to a field in VASP, with no result, 3 runs: 110 to 7,072 s each on 16 vCPUs (AMD EPYC).", "r²SCAN+rVV10 elastic constants in VASP, 6 runs (100 atoms): 1,042 to 1,603 s each on 16 vCPUs (AMD EPYC).", "HSE06 levels in VASP, 4 runs (100 atoms): 162 to 249 s each on 16 vCPUs (AMD EPYC).", "r²SCAN optical spectrum in VASP, 4 runs (100 atoms): 510 to 1,048 s each on 16 vCPUs (AMD EPYC, Intel Xeon).", "r²SCAN response to a field in VASP (100 atoms): 3,343 s on 16 vCPUs (AMD EPYC).", "r²SCAN+rVV10 force constants in VASP (100 atoms): 749 s on 16 vCPUs (AMD EPYC)."]}